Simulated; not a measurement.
{"material": "monolayer Bi₂Se₃ on VS₂", "family": "contacts to monolayer semiconductors", "design": {"channel": "Bi2Se3", "contact": "VS2", "face": null}, "system": "monolayer Bi₂Se₃ on VS₂", "channel": "Bi₂Se₃", "contact": "VS₂", "contact_structure": "1T", "contact_face": "(0001)", "method": "One unstrained sheet on a slab of the contact, relaxed in r²SCAN+rVV10 by our DFT code, with 0.1 eV of Gaussian smearing, from a structure that the learned potential PET-MAD had chosen and relaxed. The Fermi level and the electrostatic potential are from r²SCAN+rVV10 single points in our DFT code. The work of separation is from r²SCAN+rVV10 single points on the whole and its two parts, in our DFT code. The free sheet's HSE06 band edges, from our DFT code, with spin–orbit shifts from HSE06 runs with and without the coupling in our DFT code, are placed by the electrostatic potential at the sheet's innermost atoms. The values are the cells' weighted mean. The contact's top face has distorted and its underside hasn't, so the change in the vacuum level is counted from that top face, with the sheet removed and the contact's atoms left in place. That face's work function is from a single point on each bare slab, in r²SCAN+rVV10 in our DFT code, and wasn't checked against experiment. The check against measurements used spin–orbit shifts from r²SCAN+rVV10 in VASP, and wasn't repeated with the shifts that are used here.", "check_against_measurements": {"summary": "Against published spectra of 18 monolayers on clean conductors (such as those of Bruix et al.), hole barriers were 0.20 eV off (root mean square, and 0.64 at worst), and the change from one channel to another 0.13 eV off, while three monolayer transistors' electron barriers (Xing et al. and Liu et al.) were 0.16 to 0.63 eV under the calculated ones. The change from one contact to another is much less sure: in those spectra it was 0.23 eV off, no better than predicting no change (0.20), and in devices, mostly of thicker flakes that were calculated as one sheet, it was 0.34 eV off against 0.42, a gain that rests on one laboratory's series, with only 5 of 14 large calculated changes measured at half their size or more. One more measured contact gave no result, as its relaxation didn't settle. A later comparison, with one spectrum each of MoSSe, WSSe, PtTe₂, phosphorene, arsenene and PbI₂ (such as that of Sakano et al.), was worse: their hole barriers were 0.38 eV off (0.73 for phosphorene), and a change of channel 0.41 eV, against 0.73 for predicting none. Beyond those, only the dichalcogenides of Mo and W, PtSe₂, InSe and GaSe were compared. The other properties, the metallic compounds and most of the other contacts weren't.", "properties": {"electron barrier": {"bar": "missed, with an error of 0.23 eV in a change of contact in spectra, against 0.20 for predicting no change, though it met the bar in devices and, over all the spectra, for a change of channel", "least_change_taken_as_resolved": "0.45 eV"}, "hole barrier": {"bar": "missed, with an error of 0.23 eV in a change of contact in spectra, against 0.20 for predicting no change, though it met the bar in devices and, over all the spectra, for a change of channel", "least_change_taken_as_resolved": "0.45 eV"}}, "failed": {"a barrier's change between two contacts, against spectra": "an error in a change of 0.23 eV, against a bar of 0.40 and 0.20 for predicting no change, though it beat that against devices"}}, "limits": "This is an ideal, clean and static contact to an undoped sheet, unlike a metal that is evaporated straight onto one. The free sheet's edges are moved rigidly, which leaves out the contact's screening of the gap and the mixing of their states. Barriers read from transistors can be far lower. Only pure Fe, Co and Ni have spin, and no charge density wave is looked for, though a contact's free top layer can relax into one. The sheet can shift one thin slab's work function by up to about 0.3 eV.", "definitions": "The electron barrier is the sheet's conduction edge less the Fermi level, and the hole barrier the Fermi level less its valence edge. The spacing is between the two facing planes of atoms. The work of separation parts the two without letting either relax.", "free_sheet": {"structure": "quintuple layer", "lattice_A": [4.129, 4.129], "ionisation_energy_eV": 6.283, "electron_affinity_eV": 5.511}, "values": {"electron_barrier_eV": -0.011, "hole_barrier_eV": 0.782, "work_function_of_slab_underside_eV": 5.662, "work_function_of_bare_top_face_eV": 5.699, "vacuum_level_change_on_adding_sheet_eV": -0.187, "rigid_work_of_separation_J_per_m2": 0.273, "spacing_between_outer_planes_A": 3.243}, "cells": [{"contact_thickness": "2 layers", "contact_strains": [-0.0195, -0.0195], "area_A2": 59.07, "weight": 0.218, "values": {"electron_barrier_eV": -0.086, "hole_barrier_eV": 0.858, "work_function_of_slab_underside_eV": 5.629, "work_function_of_bare_top_face_eV": 5.637, "vacuum_level_change_on_adding_sheet_eV": -0.192, "rigid_work_of_separation_J_per_m2": 0.274, "spacing_between_outer_planes_A": 3.264}, "largest_force_eV_per_A": 0.023, "structure_from_learned_potential": {"cell_A": [[8.259, 0.0, 0.0], [-4.129, 7.152, 0.0], [0.0, 0.0, 33.354]], "symbols": ["Bi", "Bi", "Se", "Se", "Se", "Bi", "Bi", "Se", "Se", "Se", "Bi", "Bi", "Se", "Se", "Se", "Bi", "Bi", "Se", "Se", "Se", "S", "S", "S", "S", "S", "S", "S", "V", "V", "V", "V", "V", "V", "V", "S", "S", "S", "S", "S", "S", "S", "S", "S", "S", "S", "S", "S", "S", "V", "V", "V", "V", "V", "V", "V", "S", "S", "S", "S", "S", "S", "S"], "positions_A": [[0.665, 3.038, 24.79], [2.751, 4.245, 20.914], [0.672, 5.436, 22.84], [0.692, 3.049, 19.369], [2.734, 4.231, 26.347], [-1.398, 6.615, 24.804], [0.68, 7.819, 20.891], [-1.382, 9.003, 22.841], [-1.384, 6.623, 19.334], [0.674, 7.81, 26.354], [4.796, 3.036, 24.801], [6.872, 4.245, 20.904], [4.81, 5.428, 22.843], [4.807, 3.061, 19.337], [6.868, 4.232, 26.35], [2.73, 6.615, 24.8], [4.811, 7.81, 20.908], [2.738, 9.001, 22.838], [2.751, 6.625, 19.338], [4.798, 7.814, 26.349], [0.01, 0.02, 16.051], [2.949, 1.041, 16.052], [0.589, 3.079, 16.014], [-1.768, 5.111, 16.051], [5.906, 2.053, 16.05], [3.531, 4.103, 16.054], [1.176, 6.14, 16.053], [1.19, 1.376, 14.559], [4.132, 2.401, 14.583], [1.767, 4.45, 14.562], [-0.594, 6.484, 14.583], [-1.186, 3.411, 14.558], [4.721, 5.462, 14.584], [6.494, 0.349, 14.582], [-0.59, 1.71, 13.096], [2.368, 2.741, 13.097], [-0.002, 4.787, 13.097], [-2.357, 6.822, 13.104], [5.306, 3.761, 13.103], [2.955, 5.806, 13.104], [4.721, 0.695, 13.112], [0.0, 0.0, 9.946], [2.95, 1.022, 9.946], [0.59, 3.065, 9.946], [-1.77, 5.109, 9.946], [5.899, 2.044, 9.946], [3.54, 4.087, 9.946], [1.18, 6.131, 9.946], [1.18, 1.362, 8.475], [4.13, 2.384, 8.475], [1.77, 4.428, 8.475], [-0.59, 6.471, 8.475], [-1.18, 3.406, 8.475], [4.719, 5.45, 8.475], [6.489, 0.341, 8.475], [-0.59, 1.703, 7.0], [2.36, 2.725, 7.0], [0.0, 4.768, 7.0], [-2.36, 6.812, 7.0], [5.309, 3.746, 7.0], [2.95, 5.79, 7.0], [4.719, 0.681, 7.0]]}, "structure_after_dft": {"cell_A": [[8.259, 0.0, 0.0], [-4.129, 7.152, 0.0], [0.0, 0.0, 33.354]], "symbols": ["Bi", "Bi", "Se", "Se", "Se", "Bi", "Bi", "Se", "Se", "Se", "Bi", "Bi", "Se", "Se", "Se", "Bi", "Bi", "Se", "Se", "Se", "S", "S", "S", "S", "S", "S", "S", "V", "V", "V", "V", "V", "V", "V", "S", "S", "S", "S", "S", "S", "S", "S", "S", "S", "S", "S", "S", "S", "V", "V", "V", "V", "V", "V", "V", "S", "S", "S", "S", "S", "S", "S"], "positions_A": [[0.677, 3.045, 24.695], [2.744, 4.24, 20.824], [0.673, 5.434, 22.757], [0.68, 3.043, 19.28], [2.74, 4.235, 26.257], [-1.387, 6.622, 24.703], [0.677, 7.814, 20.799], [-1.385, 9.005, 22.757], [-1.389, 6.616, 19.251], [0.677, 7.813, 26.261], [4.806, 3.044, 24.703], [6.868, 4.239, 20.823], [4.808, 5.428, 22.764], [4.802, 3.053, 19.251], [6.873, 4.237, 26.257], [2.741, 6.623, 24.703], [4.807, 7.808, 20.822], [2.74, 9.001, 22.757], [2.744, 6.619, 19.251], [4.805, 7.816, 26.257], [0.014, 0.012, 15.995], [2.954, 1.035, 16.004], [0.589, 3.073, 15.956], [-1.771, 5.103, 15.997], [5.904, 2.042, 16.001], [3.531, 4.1, 15.998], [1.173, 6.139, 16.006], [1.218, 1.371, 14.509], [4.123, 2.402, 14.52], [1.753, 4.471, 14.511], [-0.599, 6.469, 14.519], [-1.203, 3.382, 14.509], [4.722, 5.452, 14.526], [6.509, 0.34, 14.519], [-0.586, 1.703, 13.047], [2.364, 2.739, 13.048], [-0.006, 4.776, 13.049], [-2.355, 6.812, 13.05], [5.302, 3.752, 13.048], [2.955, 5.802, 13.048], [4.72, 0.688, 13.068], [0.0, 0.0, 10.082], [2.95, 1.022, 10.082], [0.59, 3.065, 10.082], [-1.77, 5.109, 10.082], [5.899, 2.044, 10.082], [3.54, 4.087, 10.082], [1.18, 6.131, 10.082], [1.18, 1.362, 8.62], [4.13, 2.384, 8.62], [1.77, 4.428, 8.62], [-0.59, 6.471, 8.62], [-1.18, 3.406, 8.62], [4.719, 5.45, 8.62], [6.489, 0.341, 8.62], [-0.59, 1.703, 7.14], [2.36, 2.725, 7.14], [0.0, 4.768, 7.14], [-2.36, 6.812, 7.14], [5.309, 3.746, 7.14], [2.95, 5.79, 7.14], [4.719, 0.681, 7.14]]}}, {"contact_thickness": "2 layers", "contact_strains": [0.0429, -0.032], "area_A2": 177.22, "weight": 0.782, "values": {"electron_barrier_eV": 0.01, "hole_barrier_eV": 0.761, "work_function_of_slab_underside_eV": 5.671, "work_function_of_bare_top_face_eV": 5.717, "vacuum_level_change_on_adding_sheet_eV": -0.186, "rigid_work_of_separation_J_per_m2": 0.273, "spacing_between_outer_planes_A": 3.237}, "largest_force_eV_per_A": 0.014, "structure_from_learned_potential": {"cell_A": [[-12.388, 0.0, 0.0], [4.129, -14.305, 0.0], [0.0, 0.0, 33.153]], "symbols": ["Bi", "Bi", "Se", "Se", "Se", "Bi", "Bi", "Se", "Se", "Se", "Bi", "Bi", "Se", "Se", "Se", "Bi", "Bi", "Se", "Se", "Se", "Bi", "Bi", "Se", "Se", "Se", "Bi", "Bi", "Se", "Se", "Se", "Bi", "Bi", "Se", "Se", "Se", "Bi", "Bi", "Se", "Se", "Se", "Bi", "Bi", "Se", "Se", "Se", "Bi", "Bi", "Se", "Se", "Se", "Bi", "Bi", "Se", "Se", "Se", "Bi", "Bi", "Se", "Se", "Se", "S", "S", "S", "S", "S", "S", "S", "S", "S", "S", "S", "S", "S", "S", "S", "S", "S", "S", "S", "S", "V", "V", "V", "V", "V", "V", "V", "V", "V", "V", "V", "V", "V", "V", "V", "V", "V", "V", "V", "V", "S", "S", "S", "S", "S", "S", "S", "S", "S", "S", "S", "S", "S", "S", "S", "S", "S", "S", "S", "S", "S", "S", "S", "S", "S", "S", "S", "S", "S", "S", "S", "S", "S", "S", "S", "S", "S", "S", "S", "S", "V", "V", "V", "V", "V", "V", "V", "V", "V", "V", "V", "V", "V", "V", "V", "V", "V", "V", "V", "V", "S", "S", "S", "S", "S", "S", "S", "S", "S", "S", "S", "S", "S", "S", "S", "S", "S", "S", "S", "S"], "positions_A": [[-11.835, -19.986, 24.584], [-9.752, -18.787, 20.688], [-11.823, -17.601, 22.628], [-11.831, -19.985, 19.148], [-9.767, -18.795, 26.14], [-13.898, -16.411, 24.59], [-11.825, -15.203, 20.696], [-13.885, -14.026, 22.651], [-13.906, -16.384, 19.138], [-11.828, -15.215, 26.148], [-15.964, -12.835, 24.596], [-13.89, -11.642, 20.704], [-15.955, -10.444, 22.643], [-15.955, -12.837, 19.134], [-13.892, -11.633, 26.148], [-7.706, -19.988, 24.591], [-5.627, -18.787, 20.698], [-7.702, -17.6, 22.636], [-7.669, -19.98, 19.137], [-5.636, -18.8, 26.143], [-9.77, -16.411, 24.59], [-7.688, -15.203, 20.701], [-9.764, -14.024, 22.639], [-9.743, -16.375, 19.143], [-7.703, -15.218, 26.147], [-11.834, -12.836, 24.6], [-9.76, -11.634, 20.706], [-11.826, -10.446, 22.633], [-11.827, -12.817, 19.141], [-9.766, -11.635, 26.153], [-13.9, -9.259, 24.594], [-11.82, -8.067, 20.7], [-13.893, -6.867, 22.62], [-13.88, -9.28, 19.14], [-11.83, -8.062, 26.146], [-3.574, -19.988, 24.592], [-1.51, -18.788, 20.694], [-3.565, -17.602, 22.646], [-3.576, -19.98, 19.137], [-1.504, -18.799, 26.142], [-5.639, -16.411, 24.593], [-3.568, -15.207, 20.699], [-5.633, -14.022, 22.658], [-5.617, -16.388, 19.134], [-3.568, -15.22, 26.145], [-7.704, -12.836, 24.6], [-5.631, -11.642, 20.704], [-7.698, -10.446, 22.637], [-7.684, -12.82, 19.142], [-5.636, -11.638, 26.148], [-9.769, -9.261, 24.602], [-7.699, -8.069, 20.7], [-9.762, -6.871, 22.627], [-9.755, -9.261, 19.139], [-7.701, -8.066, 26.148], [-5.64, -9.259, 24.595], [-3.568, -8.074, 20.691], [-5.63, -6.871, 22.627], [-5.638, -9.279, 19.138], [-3.571, -8.061, 26.142], [-0.091, 0.108, 15.944], [-3.168, 0.107, 15.929], [-1.743, -2.762, 15.842], [-0.317, -5.586, 15.847], [1.148, -8.434, 15.932], [2.607, -11.312, 15.97], [-6.255, 0.126, 15.963], [-4.8, -2.757, 15.872], [-3.373, -5.581, 15.797], [-1.945, -8.407, 15.863], [-0.487, -11.292, 15.953], [-9.37, 0.128, 15.975], [-7.91, -2.75, 15.947], [-6.445, -5.593, 15.887], [-5.012, -8.412, 15.88], [-3.58, -11.275, 15.944], [-11.046, -2.754, 15.918], [-9.581, -5.598, 15.93], [-8.116, -8.439, 15.947], [-6.678, -11.296, 15.964], [-1.64, -0.848, 14.458], [-4.756, -0.842, 14.478], [-3.304, -3.701, 14.358], [-1.851, -6.568, 14.358], [-0.404, -9.433, 14.475], [1.043, -12.291, 14.515], [-7.837, -0.84, 14.518], [-6.411, -3.698, 14.451], [-4.951, -6.562, 14.383], [-3.505, -9.441, 14.441], [-2.056, -12.293, 14.514], [-10.915, -0.841, 14.504], [-9.479, -3.699, 14.491], [-8.042, -6.564, 14.483], [-6.594, -9.43, 14.49], [-5.149, -12.295, 14.522], [-0.178, -3.698, 14.406], [1.253, -6.565, 14.463], [2.701, -9.427, 14.515], [-8.245, -12.292, 14.526], [-0.094, -1.801, 13.014], [-3.217, -1.79, 12.99], [-1.751, -4.676, 12.938], [-0.292, -7.569, 12.991], [1.14, -10.419, 13.059], [2.578, -13.252, 13.057], [-6.323, -1.807, 13.037], [-4.892, -4.677, 12.957], [-3.425, -7.57, 12.955], [-1.962, -10.429, 13.033], [-0.525, -13.257, 13.059], [-9.397, -1.817, 13.059], [-7.972, -4.691, 13.028], [-6.54, -7.568, 13.01], [-5.081, -10.431, 13.04], [-3.624, -13.27, 13.073], [1.36, -4.69, 13.009], [-9.604, -7.567, 13.043], [-8.169, -10.421, 13.067], [-6.717, -13.265, 13.073], [0.0, 0.0, 9.896], [-3.097, 0.0, 9.896], [-1.652, -2.861, 9.896], [-0.206, -5.722, 9.896], [1.239, -8.583, 9.896], [2.684, -11.444, 9.896], [-6.194, 0.0, 9.896], [-4.749, -2.861, 9.896], [-3.304, -5.722, 9.896], [-1.858, -8.583, 9.896], [-0.413, -11.444, 9.896], [-9.291, 0.0, 9.896], [-7.846, -2.861, 9.896], [-6.401, -5.722, 9.896], [-4.955, -8.583, 9.896], [-3.51, -11.444, 9.896], [-10.943, -2.861, 9.896], [-9.498, -5.722, 9.896], [-8.052, -8.583, 9.896], [-6.607, -11.444, 9.896], [-1.583, -0.954, 8.449], [-4.68, -0.954, 8.449], [-3.235, -3.815, 8.449], [-1.789, -6.676, 8.449], [-0.344, -9.537, 8.449], [1.101, -12.398, 8.449], [-7.777, -0.954, 8.449], [-6.332, -3.815, 8.449], [-4.886, -6.676, 8.449], [-3.441, -9.537, 8.449], [-1.996, -12.398, 8.449], [-10.874, -0.954, 8.449], [-9.429, -3.815, 8.449], [-7.984, -6.676, 8.449], [-6.538, -9.537, 8.449], [-5.093, -12.398, 8.449], [-0.138, -3.815, 8.449], [1.308, -6.676, 8.449], [2.753, -9.537, 8.449], [-8.19, -12.398, 8.449], [-0.069, -1.907, 7.0], [-3.166, -1.907, 7.0], [-1.721, -4.768, 7.0], [-0.275, -7.629, 7.0], [1.17, -10.49, 7.0], [2.615, -13.351, 7.0], [-6.263, -1.907, 7.0], [-4.818, -4.768, 7.0], [-3.372, -7.629, 7.0], [-1.927, -10.49, 7.0], [-0.482, -13.351, 7.0], [-9.36, -1.907, 7.0], [-7.915, -4.768, 7.0], [-6.47, -7.629, 7.0], [-5.024, -10.49, 7.0], [-3.579, -13.351, 7.0], [1.376, -4.768, 7.0], [-9.567, -7.629, 7.0], [-8.121, -10.49, 7.0], [-6.676, -13.351, 7.0]]}, "structure_after_dft": {"cell_A": [[-12.388, 0.0, 0.0], [4.129, -14.305, 0.0], [0.0, 0.0, 33.153]], "symbols": ["Bi", "Bi", "Se", "Se", "Se", "Bi", "Bi", "Se", "Se", "Se", "Bi", "Bi", "Se", "Se", "Se", "Bi", "Bi", "Se", "Se", "Se", "Bi", "Bi", "Se", "Se", "Se", "Bi", "Bi", "Se", "Se", "Se", "Bi", "Bi", "Se", "Se", "Se", "Bi", "Bi", "Se", "Se", "Se", "Bi", "Bi", "Se", "Se", "Se", "Bi", "Bi", "Se", "Se", "Se", "Bi", "Bi", "Se", "Se", "Se", "Bi", "Bi", "Se", "Se", "Se", "S", "S", "S", "S", "S", "S", "S", "S", "S", "S", "S", "S", "S", "S", "S", "S", "S", "S", "S", "S", "V", "V", "V", "V", "V", "V", "V", "V", "V", "V", "V", "V", "V", "V", "V", "V", "V", "V", "V", "V", "S", "S", "S", "S", "S", "S", "S", "S", "S", "S", "S", "S", "S", "S", "S", "S", "S", "S", "S", "S", "S", "S", "S", "S", "S", "S", "S", "S", "S", "S", "S", "S", "S", "S", "S", "S", "S", "S", "S", "S", "V", "V", "V", "V", "V", "V", "V", "V", "V", "V", "V", "V", "V", "V", "V", "V", "V", "V", "V", "V", "S", "S", "S", "S", "S", "S", "S", "S", "S", "S", "S", "S", "S", "S", "S", "S", "S", "S", "S", "S"], "positions_A": [[-11.834, -19.975, 24.532], [-9.765, -18.782, 20.663], [-11.835, -17.589, 22.593], [-11.84, -19.984, 19.12], [-9.767, -18.784, 26.09], [-13.899, -16.397, 24.54], [-11.836, -15.195, 20.657], [-13.896, -14.016, 22.611], [-13.911, -16.386, 19.094], [-11.832, -15.206, 26.098], [-15.963, -12.824, 24.542], [-13.896, -11.632, 20.656], [-15.963, -10.444, 22.601], [-15.961, -12.827, 19.086], [-13.897, -11.627, 26.099], [-7.702, -19.975, 24.537], [-5.637, -18.782, 20.651], [-7.706, -17.59, 22.598], [-7.696, -19.974, 19.097], [-5.64, -18.788, 26.094], [-9.768, -16.397, 24.537], [-7.699, -15.197, 20.657], [-9.771, -14.011, 22.595], [-9.767, -16.382, 19.108], [-7.706, -15.204, 26.096], [-11.834, -12.823, 24.543], [-9.765, -11.626, 20.65], [-11.829, -10.44, 22.591], [-11.833, -12.813, 19.097], [-9.768, -11.624, 26.097], [-13.898, -9.249, 24.539], [-11.825, -8.058, 20.654], [-13.898, -6.863, 22.587], [-13.892, -9.263, 19.1], [-11.832, -8.055, 26.092], [-3.573, -19.974, 24.538], [-1.52, -18.78, 20.656], [-3.575, -17.588, 22.602], [-3.583, -19.969, 19.086], [-1.508, -18.789, 26.093], [-5.638, -16.396, 24.54], [-3.576, -15.2, 20.652], [-5.642, -14.014, 22.611], [-5.633, -16.385, 19.097], [-3.575, -15.209, 26.1], [-7.702, -12.821, 24.54], [-5.638, -11.635, 20.644], [-7.702, -10.434, 22.589], [-7.699, -12.825, 19.086], [-5.641, -11.627, 26.097], [-9.766, -9.248, 24.539], [-7.708, -8.06, 20.641], [-9.764, -6.863, 22.584], [-9.768, -9.249, 19.088], [-7.702, -8.055, 26.093], [-5.639, -9.248, 24.537], [-3.576, -8.067, 20.659], [-5.639, -6.862, 22.588], [-5.64, -9.267, 19.086], [-3.572, -8.054, 26.091], [-0.107, 0.083, 15.846], [-3.228, 0.106, 15.866], [-1.668, -2.716, 15.794], [-0.335, -5.564, 15.785], [1.153, -8.458, 15.815], [2.632, -11.235, 15.893], [-6.212, 0.2, 15.89], [-4.835, -2.802, 15.832], [-3.33, -5.504, 15.801], [-2.014, -8.414, 15.844], [-0.418, -11.219, 15.911], [-9.304, 0.191, 15.907], [-7.974, -2.749, 15.884], [-6.394, -5.572, 15.845], [-5.003, -8.388, 15.832], [-3.586, -11.328, 15.834], [-10.992, -2.672, 15.861], [-9.613, -5.664, 15.873], [-8.039, -8.368, 15.938], [-6.746, -11.281, 15.91], [-1.916, -0.832, 14.438], [-4.854, -1.083, 14.507], [-3.066, -3.713, 14.306], [-1.904, -6.593, 14.342], [-0.587, -9.359, 14.421], [1.138, -12.0, 14.351], [-7.717, -0.546, 14.36], [-6.672, -3.736, 14.464], [-4.764, -6.344, 14.269], [-3.674, -9.598, 14.479], [-1.767, -12.2, 14.399], [-10.659, -0.809, 14.383], [-9.572, -3.946, 14.523], [-7.857, -6.572, 14.412], [-6.528, -9.317, 14.411], [-5.39, -12.225, 14.473], [-0.034, -3.463, 14.285], [0.982, -6.703, 14.452], [2.974, -9.247, 14.39], [-8.397, -12.48, 14.529], [-0.078, -1.718, 12.976], [-3.29, -1.808, 12.926], [-1.683, -4.64, 12.88], [-0.369, -7.581, 12.888], [1.178, -10.294, 12.994], [2.531, -13.263, 12.978], [-6.363, -1.831, 12.987], [-4.875, -4.587, 12.955], [-3.425, -7.531, 12.913], [-2.015, -10.387, 12.971], [-0.463, -13.194, 12.992], [-9.331, -1.75, 12.983], [-8.03, -4.702, 12.955], [-6.456, -7.496, 12.931], [-5.115, -10.44, 12.948], [-3.586, -13.159, 13.006], [1.338, -4.708, 12.964], [-9.601, -7.484, 13.037], [-8.131, -10.363, 13.012], [-6.784, -13.241, 12.995], [0.0, 0.0, 9.992], [-3.097, 0.0, 9.992], [-1.652, -2.861, 9.992], [-0.206, -5.722, 9.992], [1.239, -8.583, 9.992], [2.684, -11.444, 9.992], [-6.194, 0.0, 9.992], [-4.749, -2.861, 9.992], [-3.304, -5.722, 9.992], [-1.858, -8.583, 9.992], [-0.413, -11.444, 9.992], [-9.291, 0.0, 9.992], [-7.846, -2.861, 9.992], [-6.401, -5.722, 9.992], [-4.955, -8.583, 9.992], [-3.51, -11.444, 9.992], [-10.943, -2.861, 9.992], [-9.498, -5.722, 9.992], [-8.052, -8.583, 9.992], [-6.607, -11.444, 9.992], [-1.583, -0.954, 8.553], [-4.68, -0.954, 8.553], [-3.235, -3.815, 8.553], [-1.789, -6.676, 8.553], [-0.344, -9.537, 8.553], [1.101, -12.398, 8.553], [-7.777, -0.954, 8.553], [-6.332, -3.815, 8.553], [-4.886, -6.676, 8.553], [-3.441, -9.537, 8.553], [-1.996, -12.398, 8.553], [-10.874, -0.954, 8.553], [-9.429, -3.815, 8.553], [-7.984, -6.676, 8.553], [-6.538, -9.537, 8.553], [-5.093, -12.398, 8.553], [-0.138, -3.815, 8.553], [1.308, -6.676, 8.553], [2.753, -9.537, 8.553], [-8.19, -12.398, 8.553], [-0.069, -1.907, 7.103], [-3.166, -1.907, 7.103], [-1.721, -4.768, 7.103], [-0.275, -7.629, 7.103], [1.17, -10.49, 7.103], [2.615, -13.351, 7.103], [-6.263, -1.907, 7.103], [-4.818, -4.768, 7.103], [-3.372, -7.629, 7.103], [-1.927, -10.49, 7.103], [-0.482, -13.351, 7.103], [-9.36, -1.907, 7.103], [-7.915, -4.768, 7.103], [-6.47, -7.629, 7.103], [-5.024, -10.49, 7.103], [-3.579, -13.351, 7.103], [1.376, -4.768, 7.103], [-9.567, -7.629, 7.103], [-8.121, -10.49, 7.103], [-6.676, -13.351, 7.103]]}}], "notes_on_the_results": {"notes": ["in the second cell, the contact's top layer has distorted, by up to 0.32 Å, as in a charge density wave that fits this cell or by the sheet's pull, while the slab's bottom was held flat, so the barriers include any change that this makes in the contact"]}, "run_times": ["starting structure from the learned potential PET-MAD, 2 runs (62 to 180 atoms): 47 to 103 s each on 16 vCPUs (AMD EPYC).", "r²SCAN+rVV10 relaxation in our DFT code (62 atoms): 483 s on 16 vCPUs (AMD EPYC).", "r²SCAN+rVV10 single point in our DFT code (62 atoms): 206 s on 16 vCPUs (AMD EPYC).", "r²SCAN+rVV10 single points on the whole and its two parts in our DFT code (62 atoms): 119 s on 16 vCPUs (AMD EPYC).", "r²SCAN+rVV10 relaxation in our DFT code, 2 runs (180 atoms): 4,053 to 5,462 s each on 60 vCPUs (AMD EPYC).", "r²SCAN+rVV10 single point in our DFT code (180 atoms): 423 s on 60 vCPUs (AMD EPYC).", "r²SCAN+rVV10 single points on the whole and its two parts in our DFT code (180 atoms): 495 s on 60 vCPUs (AMD EPYC).", "single point in r²SCAN+rVV10, in our DFT code (42 atoms): 159 s on 8 vCPUs (Intel Xeon).", "single point in r²SCAN+rVV10, in our DFT code (120 atoms): 395 s on 32 vCPUs (Intel Xeon).", "HSE06 run on the free sheet of Bi₂Se₃ for its spin–orbit shifts, without the coupling, started from r²SCAN, in our DFT code (5 atoms): 58 s on 16 vCPUs (Intel Xeon).", "HSE06 run on the free sheet of Bi₂Se₃ for its spin–orbit shifts, with the coupling, started from r²SCAN, in our DFT code (5 atoms): 725 s on 16 vCPUs (Intel Xeon)."]}